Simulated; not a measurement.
{"formula": "C16H14N2S3", "space_group": "P-1", "property": "effective masses", "method": {"name": "r²SCAN+rVV10 without spin–orbit coupling or phonons, as the bare bands' conductivity masses, averaged over each edge's carriers at 300 K", "program": "The DFT code and BoltzTraP2 26.3.1"}, "notes": ["A carrier's mass is the harmonic mean over directions.", "The distance to the next band is the least at one k-point, among the states within 0.1 eV of the edge.", "A density-of-states mass gives the effective density of states at 300 K, and can lie under the conductivity mass where a band isn't parabolic.", "Values are capped at 50 mₑ. A heavier mass is only rough, and the interpolation's noise can make it far too light.", "Coordinates of k are in the reciprocal axes of the conventional cell.", "The remaining notes are on the crystal's structure and ground state.", "In a crystal of molecules, the gap in r²SCAN+rVV10 was typically 35 to 45% narrower than by G₀W₀ in our tests."], "structure": {"cell": {"a": 7.108, "b": 8.585, "c": 12.647, "alpha": 84.41, "beta": 79.93, "gamma": 75.59}, "sites": [["C", "2i", 0.0436, 0.1043, 0.096], ["C", "2i", 0.0432, 0.3318, 0.9309], ["C", "2i", 0.127, 0.6967, 0.0066], ["C", "2i", 0.104, 0.5126, 0.3396], ["C", "2i", 0.2223, 0.1258, 0.0412], ["C", "2i", 0.224, 0.2436, 0.9567], ["C", "2i", 0.2477, 0.7443, 0.3672], ["C", "2i", 0.2554, 0.0295, 0.4898], ["C", "2i", 0.2598, 0.8876, 0.5544], ["C", "2i", 0.254, 0.5908, 0.3186], ["C", "2i", 0.2701, 0.8937, 0.6634], ["C", "2i", 0.271, 0.1654, 0.5356], ["C", "2i", 0.2843, 0.0358, 0.7007], ["C", "2i", 0.3809, 0.3729, 0.2102], ["C", "2i", 0.3981, 0.4374, 0.7929], ["C", "2i", 0.4163, 0.5079, 0.2451], ["H", "2i", -0.0359, 0.5482, 0.3907], ["H", "2i", 0.041, 0.0122, 0.1612], ["H", "2i", 0.0319, 0.4234, 0.8658], ["H", "2i", 0.1102, 0.8333, 0.3595], ["H", "2i", 0.2686, 0.6245, 0.0234], ["H", "2i", 0.245, 0.036, 0.4051], ["H", "2i", 0.2697, 0.7891, 0.7187], ["H", "2i", 0.2731, 0.2753, 0.4853], ["H", "2i", 0.2945, 0.0404, 0.7851], ["H", "2i", 0.2841, 0.5351, 0.8303], ["H", "2i", 0.3578, 0.0525, 0.065], ["H", "2i", 0.3462, 0.3913, 0.7284], ["H", "2i", 0.3724, 0.7942, 0.3304], ["H", "2i", 0.4792, 0.2893, 0.1549], ["N", "2i", 0.1311, 0.8076, 0.9249], ["N", "2i", 0.2873, 0.1714, 0.6387], ["S", "2i", 0.1562, 0.343, 0.2693], ["S", "2i", 0.2627, 0.7011, 0.5098], ["S", "2i", 0.4526, 0.2734, 0.8949]], "relaxed_in": "r²SCAN+rVV10", "starting_structure": "a measured one from the Crystallography Open Database"}, "values": {"electron_mass_mₑ": 6.4, "electron_masses_by_direction_mₑ": {"at 25° from [110]": 4.2, "at 23° from [1−1−1]": 5.9, "at 11° from [101]": 18}, "electron_density_of_states_mass_mₑ": 6.3, "effective_density_of_conduction_states_at_300_K_per_cm3": 4e+20, "conduction_bottom_at": "zone-boundary point k = (0.5, 0, 0)", "distance_to_the_next_conduction_band_eV": 0.0, "hole_mass_mₑ": 12, "hole_masses_by_direction_mₑ": {"at 10° from [110]": 6.9, "along [1−10]": 10, "at 3° from the normal to the ab plane": "over 50"}, "hole_density_of_states_mass_mₑ": 10, "effective_density_of_valence_states_at_300_K_per_cm3": 8.1e+20, "valence_top_at": "near k = (0.38, 0.19, 0.37)", "distance_to_the_next_valence_band_eV": 0.04}, "ground_state": {"method": "r²SCAN+rVV10", "program": "dft", "energy_above_hull_meV_per_atom": 214, "magnetic_order": "none"}, "notes_on_the_results": {"notes": ["The valence band comes within 0.02 eV of its top at the zone-boundary point k = (0.5, 0, 0) too.", "Holes, whose edge lies at a point near k = (0.38, 0.19, 0.37): 6.92 mₑ at 10° from [110], 10.5 along [1−10] and 61 at 3° from the normal to the ab plane, with a harmonic mean of 11.7. Their band comes within 0.02 eV of that edge at the zone-boundary point k = (0.5, 0, 0), where the gap counts as direct. Their density-of-states mass, with all bands and valleys, is 10.1 mₑ. At the edge's own wavevector, the next band lies 0.18 eV lower. Among the states within 0.1 eV of the edge, that vertical distance falls to about 0.04 eV.", "The remaining notes are on the crystal's structure and ground state.", "Its volume ends 6% smaller than in the measured structure from which it began. The calculation leaves out thermal and zero-point expansion."], "on_the_method": {"known_error": "We have no test on crystals of molecules or on bands as narrow as its electrons' and holes', whose masses depend strongly on the functional, and whose real carriers often hop as small polarons."}}, "run_times": {"this_property": ["r²SCAN+rVV10 single point with band energies, 6 runs (70 atoms, 18 k-points): from 22 s (bands at 2 k-points) to 2.6 min (bands at 320 k-points) on 16 vCPUs (Intel Xeon), summing to 8.3 min.", "BoltzTraP2, band interpolation and Boltzmann transport (70 atoms, 12 bands, 525 irreducible k-points): 6 s on 4 vCPUs (AMD EPYC).", "Together these used 2.2 vCPU-hours."]}}